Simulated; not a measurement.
{"formula": "NpTa2N5", "space_group": "Cmcm", "property": "refractive index and optical absorption", "method": {"name": "r²SCAN by independent particles, moved to HSE06's gap, without excitons, local fields, phonons or spin–orbit coupling", "program": "dft", "known_error": "We have no test on magnets, and in our tests on 54 other crystals with direct gaps over 1.2 eV, it missed the refractive index measured below the gap by 3% on average."}, "notes": ["Spin–orbit coupling, which is left out, splits a partly filled f shell, and may change the gap and this spectrum markedly.", "The onsets share the error of HSE06's gap. We have no test on such magnets, and in our tests on four magnetic dioxides of actinides HSE06 missed the measured gap by 0.3 eV on average.", "The remaining notes are on the crystal's structure and ground state.", "A partly filled 5f shell has several states in r²SCAN, and a calculation can end in one that is up to 0.1 eV per atom above the lowest, with another gap and another ranking of the magnetic orders.", "The ground state's moments on neptunium are the spins alone, without the orbital moments that spin–orbit coupling brings. The real moments on neptunium, and their order, may be quite different, or they may vanish.", "r²SCAN puts the filled 5f levels of neptunium too high and the empty ones too low, so the real gap may be much wider than r²SCAN's.", "r²SCAN can choose the wrong magnetic order, or give one to a crystal that really has none."], "caution": "Some of these results are doubtful; see the notes after them.", "structure": {"cell": {"a": 3.944, "b": 10.483, "c": 10.701}, "sites": [["Np", "4c", 0, 0.1898, 0.25], ["Ta", "8f", 0, 0.1345, 0.5631], ["N", "4c", 0, 0.7876, 0.25], ["N", "8f", 0, 0.0451, 0.1106], ["N", "8f", 0, 0.3061, 0.0688]], "relaxed_in": "r²SCAN", "starting_structure": "a calculated one from the Alexandria database"}, "values": {"refractive_index_at_long_wavelengths": 2.98, "electronic_permittivity": 8.9, "refractive_index_at_589_nm": 3.44, "refractive_index_at_589_nm_by_polarisation": {"along a": 3.27, "along b": 3.33, "along c": 3.71}, "birefringence_at_long_wavelengths": 0.195, "birefringence_at_589_nm": 0.44, "abbe_number": null, "onset_of_direct_absorption_at_1_per_μm_eV": 2.08, "onset_above_band_gap_eV": 0.22, "onset_of_direct_absorption_at_10_per_μm_eV": 2.76, "direct_absorption_at_589_nm_per_μm": 1.6, "efficiency_of_an_ideal_solar_cell_0.5_μm_thick_by_direct_absorption_percent": 17.9}, "ground_state": {"method": "r²SCAN", "program": "dft", "energy_above_hull_meV_per_atom": 80, "magnetic_order": "antiferromagnetic"}, "notes_on_the_results": {"notes": ["Every transition is moved up by 1.26 eV, which makes the least direct gap 2.08 eV, as in HSE06. The band gap in HSE06 is 1.86 eV, and without phonons nothing is absorbed between the two.", "The transition across r²SCAN's least direct gap is weak: its Kane energy 2|p|²/m is 0.08 eV, as a mean over polarisations (0.00 along a, 0.00 along b and 0.24 along c). The first transition at that point whose mean Kane energy is 1 eV or more lies 2.42 eV higher.", "Some polarisation reaches 1 per μm at 2.08 eV, and at 2.28 eV all of them do, a spread of 0.20 eV. By axis, it is first reached at 2.21 eV along a, 2.28 eV along b and 2.08 eV along c.", "Up to 9 eV, the mean ε₂, smoothed by 0.1 eV, has a peak of 11 at 4.6 eV.", "Light of 589 nm lies above the direct gap, so the index there is the real part of a complex one, which we haven't tested and which can change fast with the wavelength. The mean index rises by 0.1268 from 656 to 486 nm, for an Abbe number of 19.3, which doesn't count, since the crystal absorbs at or near those wavelengths.", "Sunlight (AM1.5G) offers 18.0 mA/cm² above the band gap of 1.86 eV, of which a film 500 nm thick on a mirror, with no reflection at its front, absorbs 12.5 by direct transitions. With only the radiative loss of a perfect absorber with that gap, a film's efficiency would be 17.9%. That is as uncertain as the absorption near the edge.", "The shift exceeds the gap that it corrects, so the strength of the absorption near the edge is uncertain. Where that absorption is strong, the index is uncertain too, even at long wavelengths. In a magnet one shift for all transitions is crude, and those within an ion's own shell, which colour many such crystals, are missing. With Np, spin–orbit coupling could lower the edge by anything from almost nothing to about 1.2 eV, and no value from this spectrum is corrected for that. If p, d or f levels of Np form a band edge, spin–orbit coupling mixes them, which can brighten a weak or forbidden transition, though not one that parity forbids, and can shrink the spread between polarisations. r²SCAN misplaces the f levels of Np, so the transitions from or to them are unreliable.", "The order of its spins splits polarisations that the given structure makes alike, so the spread of the onsets is unsure, and the birefringence may owe something to that order."]}, "run_times": {"this_property": ["HSE06 single point with band energies (32 atoms, 24 k-points, bands at 6 k-points, spin-polarised): 19 min on 16 vCPUs (Intel Xeon).", "HSE06 single point with band energies (32 atoms, 24 k-points, bands at 6 k-points, spin-polarised): 9.8 min on 32 vCPUs (Intel Xeon).", "PBEsol+U single point, 2 runs (32 atoms, 6 k-points, spin-polarised): 37 to 61 s each on 4 vCPUs (Intel Xeon).", "PBEsol+U search for the lowest filling of the orbitals (32 atoms, 6 k-points, spin-polarised, light settings): 2.7 min on 4 vCPUs (Intel Xeon).", "r²SCAN single point with independent-particle optics, 2 runs (32 atoms, 90 k-points, spin-polarised): 2.8 min (1 k-point for the optics, 129 empty bands) and 65 min (183 empty bands, k·p interpolation between the k-points) on 16 vCPUs (Intel Xeon).", "Together these used 29 vCPU-hours."]}}